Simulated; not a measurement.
{"material": "R-3m PtCoO₂(0001) on P6₃/mmc Co(0001)", "family": "joints between two conductors", "design": {"substrate": "Co", "film": "PtCoO2", "fit": 1}, "method": "One abrupt interface between two stoichiometric slabs in vacuum, at 0 K, with the film strained to the substrate. Indices are on the axes of each space group's standard setting. Each crystal was relaxed beforehand in r²SCAN+rVV10 in VASP. The learned potential PET-MAD ranked its faces and endings, and with D3 chose the arrangement, and but for magnetic metals and some other magnets set the film's thinning and inner displacements and each slab's far face, which DFT holds as they are. r²SCAN+rVV10 in our DFT code (PAW, 480 eV, dipole correction) relaxed up to 6 Å on each side of the interface, and the same atoms of each slab alone, for up to three pairs of endings. The values are those of the pair with the highest work of separation less the cost of its two cuts, which is the potential's less what the bare slabs gain in DFT.", "check_against_measurements": {"summary": "The works were compared with published values for 30 pairs. The 6 pairs of solid elements, whose values rest on estimated surface energies, were 0.27 J/m² off (root mean square), but the 24 of a metal on a carbide, nitride or boride, mostly measured as liquid drops and then raised by 28% (the median by which the solid metals' calculated surface energies exceed their liquids' measured surface tensions), were 1.3 J/m² too high on average, and their differences hardly beat predicting none (1.15 against 1.26 J/m²). The work functions of 41 faces, nearly all of elements, were 0.31 eV off, and 0.11 eV too low on average. Works between other compounds, and the distance, are unchecked. About a fifth of the library was added after this comparison: most of its magnets, ordered alloys and semimetals, every crystal of over 24 atoms, and those with Pr, Nd or a noble gas.", "properties": {"work of separation": {"bar": "missed, with an error in a change of 1.18 J/m², against a bar of 0.45 and 1.44 for predicting no change", "least_change_taken_as_resolved": "1.45 J/m²"}, "contact potential": {"bar": "missed, with an error in a change of 0.41 eV, against a bar of 0.30 and 0.82 for predicting no change", "least_change_taken_as_resolved": "0.45 eV"}}}, "warnings": ["Nothing tests how far the two crystals would react in time, or whether this interface could be grown. Other faces, endings or oxygen contents can give very different values."], "substrate": {"formula": "Co", "space_group": "P6_3/mmc", "lattice_lengths_A": [2.466, 2.466, 4.003], "face": "(0001)", "cells_in_the_ending": 1, "outer_planes_before_relaxing": "Co, Co at 2.0 Å", "bare_work_function_eV": 5.08}, "film": {"formula": "PtCoO2", "space_group": "R-3m", "lattice_lengths_A": [2.815, 2.815, 17.819], "face": "(0001)", "cells_in_the_ending": 1, "outer_planes_before_relaxing": "Pt, O at 2.0 Å, Co at 3.0 Å", "on_the_relaxed_bare_face": "each element's outermost atom lies at a depth of 0.0 Å for Pt, 2.0 Å for O and 3.0 Å for Co", "note": "The lattice lengths are the unstrained crystal's, and the bare levels the strained film's.", "bare_work_function_eV": 5.14}, "fit": "3 cells of PtCoO₂(0001) on 4 of Co(0001), with [1-100] along [11-20], in 21.1 Å² and 48 atoms; the film is strained by +1.1% and +1.1% in the plane and −0.2% along its normal", "values": {"work_of_separation_J_per_m2": 5.71, "shortest_distance_across_A": 2.38, "contact_potential_eV": 0.05}, "standard_errors": {}, "definitions": {"work_of_separation_J_per_m2": "The energy to part the interface into two relaxed slabs, with the film still strained.", "shortest_distance_across_A": "The shortest distance between an atom of the substrate and one of the film.", "contact_potential_eV": "The film's work function less the substrate's, on the bare faces that join."}, "search": ["the learned potential PET-MAD, with D3's dispersion, relaxed 32 placings of 2 pairs of endings, and has a work of separation of 5.45 J/m² for this one", "Co ends, before relaxing and in one cell of its face, in Co, Co at 2.0 Å", "PtCoO₂ ends, before relaxing and in one cell of its face, in Pt, O at 2.0 Å, Co at 3.0 Å", "the potential has no spin, and was given Ni in place of Co", "in the search, ferromagnetic Co kept its bulk's structure throughout"], "other_endings": [], "bonding": "shortest distance across 2.38 Å (Pt–Co, the film's atom first); contacts within 1.17 times their covalent radii and 0.7 Å of both atoms' shortest: Pt–Co 33.2 per nm² at 2.38–2.57 Å", "structure": {"cell_A": [[4.933, 0.0, 0.0], [-2.466, 4.272, 0.0], [0.0, 0.0, 35.84]], "symbols": "Co Co Co Co Co Co Co Co Co Co Co Co Co Co Co Co Co Co Co Co Co Co Co Co O Co O Pt O Co O Pt O Co O Pt O Co O Pt O Co O Pt O Co O Pt", "substrate_atoms": 24, "positions_from_the_learned_potential_A": [[-0.0, 1.42, 6.91], [1.23, 0.71, 8.91], [-0.0, 1.42, 10.91], [1.23, 0.71, 12.92], [-0.0, 1.42, 14.92], [1.23, 0.71, 16.92], [-1.23, 3.56, 6.91], [-0.0, 2.85, 8.91], [-1.23, 3.56, 10.91], [-0.0, 2.85, 12.92], [-1.23, 3.56, 14.92], [-0.0, 2.85, 16.92], [2.47, 1.42, 6.91], [3.7, 0.71, 8.91], [2.47, 1.42, 10.91], [3.7, 0.71, 12.92], [2.47, 1.42, 14.92], [3.7, 0.71, 16.92], [1.23, 3.56, 6.91], [2.47, 2.85, 8.91], [1.23, 3.56, 10.91], [2.47, 2.85, 12.92], [1.23, 3.56, 14.92], [2.47, 2.85, 16.92], [1.68, 2.85, 28.93], [2.5, 1.43, 28.07], [3.32, 0.0, 27.09], [3.32, 0.0, 25.12], [3.31, 0.0, 23.11], [1.67, 2.85, 22.16], [2.49, 1.43, 21.2], [2.49, 1.42, 19.09], [1.68, 0.0, 28.93], [0.03, 2.85, 28.07], [0.86, 1.43, 27.09], [0.85, 1.43, 25.12], [0.85, 1.43, 23.11], [1.67, 0.0, 22.16], [0.03, 2.85, 21.25], [0.02, 2.85, 19.2], [-0.79, 1.43, 28.93], [0.03, 0.0, 28.07], [-1.61, 2.85, 27.09], [-1.62, 2.85, 25.12], [-1.62, 2.85, 23.11], [-0.8, 1.42, 22.16], [0.02, 0.0, 21.2], [0.02, 0.0, 19.08]], "relaxed_positions_A": [[0.0, 1.42, 6.91], [1.23, 0.71, 8.91], [0.0, 1.42, 10.91], [1.24, 0.72, 12.88], [-0.01, 1.4, 14.91], [1.23, 0.74, 17.02], [-1.23, 3.56, 6.91], [0.0, 2.85, 8.91], [-1.23, 3.56, 10.91], [-0.0, 2.85, 12.89], [-1.27, 3.58, 14.91], [-0.04, 2.85, 16.69], [2.47, 1.42, 6.91], [3.7, 0.71, 8.91], [2.47, 1.42, 10.91], [3.69, 0.71, 12.88], [2.46, 1.43, 14.99], [3.68, 0.7, 17.02], [1.23, 3.56, 6.91], [2.47, 2.85, 8.91], [1.23, 3.56, 10.91], [2.47, 2.84, 12.88], [1.24, 3.57, 14.92], [2.44, 2.84, 17.03], [1.68, 2.85, 28.96], [2.5, 1.43, 28.11], [3.33, 0.0, 27.12], [3.32, 0.0, 25.15], [3.32, -0.0, 23.16], [1.67, 2.85, 22.2], [2.5, 1.42, 21.26], [2.51, 1.42, 19.14], [1.68, 0.0, 28.96], [0.04, 2.85, 28.11], [0.86, 1.43, 27.12], [0.86, 1.43, 25.15], [0.85, 1.42, 23.16], [1.68, -0.0, 22.2], [0.03, 2.85, 21.26], [0.07, 2.84, 19.07], [-0.78, 1.43, 28.96], [0.04, 0.0, 28.11], [-1.61, 2.85, 27.12], [-1.61, 2.85, 25.15], [-1.61, 2.85, 23.16], [-0.79, 1.43, 22.2], [0.03, 0.0, 21.25], [0.05, -0.0, 19.13]], "largest_force_eV_per_A": 0.042}, "run_times": ["structure search with the learned potential PET-MAD and D3 (48 atoms): 111 s on 16 vCPUs (AMD EPYC).", "r²SCAN+rVV10 relaxation of a slab in our DFT code, 3 runs (24 to 48 atoms): 49 to 653 s each on 16 vCPUs (AMD EPYC).", "r²SCAN+rVV10 single point of a slab in our DFT code, 3 runs (24 to 48 atoms): 26 to 496 s each on 16 vCPUs (AMD EPYC)."]}